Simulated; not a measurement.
{"formula": "Sc3MnGa3", "space_group": "C2/m", "property": "relaxed structure and formation energy", "method": {"name": "r²SCAN", "program": "dft", "known_error": "On magnetic metals in our tests, it missed measured formation enthalpies by 0.08 eV per atom and volumes by 2% on average. Its competing phases and elements may have used any of our builds. Put on one zero, their energies agreed within 0.13 meV per atom in nine of ten, but about one magnetic run in fifty ended in another state."}, "notes": ["A learned potential took the relaxation's first steps, and DFT finished it. No distortion of lower symmetry was looked for, except any that an order of spins or orbitals brings, so the crystal may be unstable against one.", "The hull is built from a list of measured and predicted phases of these elements, in the same method. Most of those were relaxed by a learned potential and then loosely by DFT, which in a few left the potential's cell as it was.", "In our tests the cohesive energies of 22 transition metals missed by 0.4 eV per atom on average, and a compound carries its elements' errors in proportion.", "The states at the Fermi level are averaged over about 0.1 eV.", "A label such as Sc1 counts that element's sites, in the structure's order.", "The formation energy is relative to hcp Sc (ferromagnetic in r²SCAN, unlike the real metal; the moments lower that metal by about 40 meV per Sc atom), antiferromagnetic δ-Mn (lower in r²SCAN than its usual form) and α-Ga.", "Our list of phases has no other structure of this formula, so none was compared.", "r²SCAN can give a metal moments that are too large, or that the real one lacks, and can choose the wrong order."], "structure": {"cell": {"a": 10.372, "b": 4.124, "c": 13.27, "beta": 109.45}, "sites": [["Sc", "4i", 0.0216, 0, 0.3782], ["Sc", "4i", 0.1036, 0, 0.9221], ["Sc", "4i", 0.2356, 0, 0.2262], ["Mn", "4i", 0.2619, 0, 0.6012], ["Ga", "4i", 0.3714, 0, 0.4527], ["Ga", "4i", 0.3863, 0, 0.9252], ["Ga", "4i", 0.4769, 0, 0.7696]], "relaxed_in": "r²SCAN", "before_relaxation": {"source": "a calculated one from the Alexandria database", "space_group": "C2/m", "cell": {"a": 10.346, "b": 4.122, "c": 13.245, "beta": 109.36}, "sites": [["Sc", "4i", 0.0237, 0, 0.3803], ["Sc", "4i", 0.104, 0, 0.9219], ["Sc", "4i", 0.2359, 0, 0.2288], ["Mn", "4i", 0.2608, 0, 0.6005], ["Ga", "4i", 0.3681, 0, 0.4535], ["Ga", "4i", 0.3847, 0, 0.9247], ["Ga", "4i", 0.4758, 0, 0.7669]]}}, "values": {"formation_energy_eV_per_atom": -0.579, "energy_above_hull_meV_per_atom": 24, "cohesive_energy_eV_per_atom": 3.98, "band_gap_eV": 0.0, "states_at_fermi_level_per_eV_per_atom": 0.48, "unenhanced_sommerfeld_coefficient_mJ_per_K2_per_mol_of_atoms": 1.13, "density_g_per_cm3": 4.95, "volume_Å3_per_atom": 19.11, "magnetic_order": "ferromagnetic", "kind_of_order_is_decided_in_this_method": true, "net_moment_μB_per_formula_unit": 2.85, "dimensions_of_bonding": 3, "is_polar": false, "nearest_neighbours_Å": {"Mn–Ga": 2.45, "Ga–Ga": 2.53, "Sc–Ga": 2.85}, "neighbours": {"Sc1": "6 Ga (2 at 2.85, 2 at 2.95 and 2 at 2.98 Å), 4 Mn (2 at 2.99, 1 at 3.04 and 1 at 3.17 Å) and 4 Sc (1 at 3.41, 1 at 3.46 and 2 at 3.62 Å) [1 more Ga at 3.43 Å]", "Sc2": "7 Ga at 2.87 to 3.07 Å and 8 Sc at 3.41 to 3.81 Å", "Sc3": "6 Ga (3 at 2.86, 1 at 2.96 and 2 at 3.03 Å), 2 Mn at 3.08 Å and 6 Sc (1 at 3.41, 1 at 3.46 and 4 at 3.62 Å)", "Mn": "4 Ga (2 at 2.45 and 2 at 2.58 Å) and 6 Sc at 2.99 to 3.17 Å", "Ga1": "3 Mn (2 at 2.45 and 1 at 2.58 Å), 1 Ga at 2.54 Å and 5 Sc (1 at 2.86, 2 at 2.95 and 2 at 2.98 Å)", "Ga2": "2 Ga at 2.53 and 2.54 Å (98° apart) and 7 Sc at 2.86 to 3.07 Å", "Ga3": "1 Ga at 2.54 Å, 1 Mn at 2.58 Å and 7 Sc at 2.85 to 3.03 Å"}, "shortest_distances_of_other_pairs_Å": {"Mn–Mn": 3.33}, "lowest_mixture_of_other_formulas": [{"formula": "ScGa", "space_group": "Cmcm", "share_of_atoms": 0.571, "formation_energy_eV_per_atom": -0.683, "structure_is_from": "the Materials Project"}, {"formula": "ScMnGa", "space_group": "P-62m", "share_of_atoms": 0.429, "formation_energy_eV_per_atom": -0.494, "structure_is_from": "our own calculations"}], "energy_above_that_mixture_meV_per_atom": 24}, "run_times": {"relaxation_and_ground_state": ["The learned potential PET-OMat, first guess at the structure, which DFT may not use (14 atoms): 8 s on 4 vCPUs (Intel Xeon).", "r²SCAN single point (14 atoms, 36 k-points, spin-polarised): 14 s on 4 vCPUs (AMD EPYC).", "r²SCAN single point, 23 runs (spin-polarised): from 14 s (14 atoms, 200 k-points, light settings) to 1.8 min (56 atoms, 50 k-points, light settings) on 16 vCPUs (AMD EPYC), summing to 17 min.", "r²SCAN relaxation, 2 runs (spin-polarised): 37 s (14 atoms, 144 k-points, 6 steps) and 38 s (28 atoms, 80 k-points, 5 steps) on 16 vCPUs (AMD EPYC).", "r²SCAN single point with band energies (14 atoms, 384 k-points, bands at 236 k-points, spin-polarised): 91 s on 16 vCPUs (AMD EPYC).", "Together these used 5.3 vCPU-hours."]}}